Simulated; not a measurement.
{"formula": "LiMg2Rh", "space_group": "Fm-3m", "property": "plasma frequency and Fermi velocity", "method": {"name": "r²SCAN", "program": "The DFT code and BoltzTraP2 26.3.1", "known_error": "In our tests on 28 metals, its plasma frequencies missed the measured ones by 13% in the median and were mostly too high, most of all in the magnets Fe and FeSn, at 1.7 and 2.6 times the measured."}, "notes": ["BoltzTraP2 interpolated the bands from 120 irreducible k-points. The sums over the Fermi surface are at 300 K, without spin–orbit coupling. The plasma frequency is Drude's, unscreened. All electrons are taken to have one mean free path λ, which isn't calculated. Correlations that make electrons heavier are left out."], "values": {"plasma_frequency_eV": 6.12, "rms_fermi_velocity_1e5_m_per_s": 8.37, "resistivity_times_mean_free_path_1e-16_ohm_m2": 11.4}, "structure": {"cell": {"a": 6.341}, "sites": [["Li", "4a", 0, 0, 0], ["Mg", "8c", 0.25, 0.25, 0.25], ["Rh", "4b", 0.5, 0.5, 0.5]], "relaxed_in": "r²SCAN", "starting_structure": "a calculated one from the Open Quantum Materials Database"}, "ground_state": {"method": "r²SCAN", "program": "dft", "energy_above_hull_meV_per_atom": 0, "magnetic_order": "none"}, "notes_on_the_results": {"notes": ["On their own k-mesh, these sums have 0.33 states per eV and atom at the Fermi level."]}, "run_times": {"this_property": ["r²SCAN single point with band energies, 3 runs (4 atoms, 9×9×9 k-mesh): from 7 s (bands at 56 k-points) to 11 s (bands at 320 k-points) on 4 vCPUs (Intel Xeon), summing to 26 s.", "BoltzTraP2, band interpolation and Boltzmann transport, 2 runs (4 atoms, 3 bands): 7 s (56 irreducible k-points) and 7 s (120 irreducible k-points) on 4 vCPUs (Intel Xeon).", "Together these used 2.7 vCPU-minutes."]}}